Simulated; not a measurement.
{"formula": "Rb2Be2Si2O7", "space_group": "Pnn2", "property": "lattice thermal conductivity", "of": {"temperature_K": 300}, "method": {"name": "harmonic phonons by finite displacements in r²SCAN", "program": "Our DFT code for the forces and phonopy 4.13 for the interpolation, with our own scripts for the force constants and sums", "known_error": "In our tests of r²SCAN, 11 of 136 crystals with a measured structure had an imaginary mode, and in 7 crystals whose lowest mode was at 20i to 73i cm⁻¹, VASP's lay within 9 cm⁻¹ of it."}, "notes": ["Wavevectors q are in the reciprocal axes of the conventional cell.", "The remaining notes are on the crystal's structure and ground state.", "The gap in r²SCAN is typically 20 to 30% too narrow, by our tests."], "caution": "Some of these results are doubtful; see the notes after them.", "structure": {"cell": {"a": 5.146, "b": 8.307, "c": 8.917}, "sites": [["Rb", "2a", 0, 0, 0], ["Rb", "2b", 0, 0.5, 0.0518], ["Be", "4c", 0.0026, 0.257, 0.6869], ["Si", "4c", 0.0022, 0.1976, 0.3561], ["O", "2a", 0, 0, 0.3665], ["O", "4c", 0.0765, 0.2634, 0.5208], ["O", "4c", 0.215, 0.2461, 0.8064], ["O", "4c", 0.2166, 0.2499, 0.2334]], "relaxed_in": "r²SCAN", "starting_structure": "a calculated one from the Materials Project"}, "values": {"conductivity_W_per_m_K": null}, "ground_state": {"method": "r²SCAN", "program": "our DFT code", "energy_above_hull_meV_per_atom": 2, "magnetic_order": "none"}, "notes_on_the_results": {"notes": ["No conductivity was calculated, since the Boltzmann equation needs every phonon to be real.", "There are imaginary modes at 3 of the 8 wavevectors that were calculated. The lowest calculated mode is 21i cm⁻¹ at q = (0, 1/2, 1/2). It has 61% of its kinetic energy on O and 33% on Rb. O moves furthest. So the crystal would probably distort at 0 K, unless zero-point motion prevents it. Heat can make such a structure stable, which harmonic phonons can't show."]}, "run_times": {"this_property": ["Our DFT code, r²SCAN single point (26 atoms, 32 k-points): 20 s on 4 vCPUs (AMD EPYC).", "Our DFT code, r²SCAN single point, 183 runs: from 6 s (26 atoms, 32 k-points) to 21 s (52 atoms, 16 k-points) on 16 vCPUs (AMD EPYC), summing to 41 min.", "Our DFT code, r²SCAN DFPT permittivity and Born charges with their ground state (26 atoms, 24 k-points, further k-points of its own for the field's response): 18 s on 16 vCPUs (AMD EPYC).", "phonopy, phonon spectrum and thermal properties from given force constants (26 atoms): 11 s on 4 vCPUs (Intel Xeon).", "phonopy, phonon density of states from given force constants (26 atoms): 2 s on 4 vCPUs (Intel Xeon).", "Together these used 11 vCPU-hours."]}}